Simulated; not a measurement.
{"material": "amorphous Hf oxynitride with 31% N", "nominal_atomic_percent": {"Hf": 36.61, "N": 19.65, "O": 43.74}, "how_its_cells_were_made": "The learned potential PET-MAD-S 1.6 cooled 6 melts of about 102 atoms (starting temperature 4300 to 4500 K) at 95 to 300 K/ps, with its pressure corrected to DFT's, to 45% of their starting temperature, and then to 300 K in a few ps. VASP, in r²SCAN+rVV10 without spin, then relaxed each glass's atoms and volume at 0 K. Springs kept the hot anions from pairing. So fast a quench leaves more disorder than a real glass has, and the composition may really crystallise or unmix.", "cell": "Number 3 of 6. One cell's values scatter about the glass's.", "atoms_in_the_cell": {"Hf": 37, "N": 20, "O": 44}, "structure": {"method": "A learned potential's quench, last relaxed in r²SCAN+rVV10 by our DFT code.", "cubic_cell_side_angstrom": 10.795, "positions_angstrom": {"Hf": [[9.9, 8.51, 3.17], [10.62, 0.34, 0.67], [5.74, 2.34, 0.12], [4.15, 10.35, 0.85], [10.62, 2.31, 3.25], [5.3, 5.64, 5.94], [7.43, 8.63, 5.91], [1.79, 3.02, 9.81], [4.95, 10.21, 3.94], [9.28, 6.67, 0.08], [7.31, 10.09, 10.38], [10.23, 3.26, 7.35], [9.77, 8.84, 8.33], [3.09, 8.07, 6.09], [1.9, 0.05, 8.53], [3.55, 7.52, 2.94], [7.9, 2.11, 5.02], [0.94, 5.4, 1.9], [9.04, 3.48, 10.58], [2.22, 2.38, 5.99], [8.04, 5.69, 8.1], [1.21, 5.92, 8.34], [2.89, 2.47, 2.03], [4.91, 2.67, 4.45], [4.57, 3.61, 8.24], [0.77, 5.68, 5.11], [1.68, 10.43, 3.31], [7.67, 1.4, 8.18], [10.47, 0.2, 5.89], [1.51, 8.44, 0.32], [6.07, 7.65, 0.9], [4.87, 0.53, 7.25], [4.12, 8.3, 9.09], [3.52, 5.57, 10.63], [6.19, 4.65, 2.35], [8.29, 5.48, 4.43], [7.93, 1.21, 2.08]], "N": [[2.84, 9.78, 10.08], [6.3, 4.3, 4.41], [0.05, 3.83, 9.25], [2.18, 4.05, 0.81], [10.14, 6.79, 9.01], [1.05, 1.21, 4.68], [0.34, 9.64, 1.93], [2.39, 7.12, 9.52], [3.2, 1.73, 7.97], [5.27, 8.81, 2.48], [9.07, 0.94, 3.85], [9.64, 2.14, 1.35], [7.91, 8.16, 0.2], [1.07, 4.08, 6.37], [1.47, 6.92, 6.56], [9.05, 1.63, 6.62], [5.41, 9.19, 10.5], [1.24, 1.32, 1.99], [3.18, 9.18, 4.37], [2.86, 4.54, 8.88]], "O": [[8.38, 3.37, 8.51], [8.81, 10.52, 9.0], [6.36, 1.27, 3.78], [6.13, 4.96, 7.72], [0.6, 9.76, 7.39], [6.35, 1.85, 6.47], [9.94, 6.62, 4.23], [7.68, 5.98, 2.55], [7.94, 7.69, 7.78], [4.2, 3.85, 6.2], [9.17, 5.02, 6.52], [4.92, 3.05, 2.31], [8.11, 8.72, 4.05], [4.12, 6.72, 4.77], [5.01, 4.11, 10.34], [0.22, 9.4, 4.53], [3.74, 0.57, 2.77], [0.06, 9.37, 10.04], [4.05, 1.06, 5.43], [7.05, 6.61, 5.61], [10.01, 4.87, 0.92], [4.86, 6.07, 1.85], [5.81, 9.79, 5.77], [0.61, 4.19, 3.42], [8.99, 3.61, 4.2], [0.72, 1.54, 7.24], [6.39, 10.49, 8.34], [1.82, 6.45, 3.59], [10.68, 7.21, 1.51], [9.04, 9.58, 6.48], [5.07, 6.75, 10.1], [7.98, 5.29, 10.12], [0.95, 1.14, 9.93], [3.78, 1.61, 0.3], [5.66, 2.02, 8.88], [4.58, 7.25, 7.25], [7.25, 3.28, 1.28], [7.71, 1.64, 10.27], [2.76, 9.13, 1.8], [2.47, 6.72, 1.24], [3.49, 9.67, 7.46], [6.12, 0.52, 1.06], [8.66, 10.45, 1.15], [3.0, 3.06, 4.01]]}}, "density": {"method": "The volume that VASP's r²SCAN+rVV10 gave after the learned potential's quench.", "known_error": "It was 4% from the measured density (root mean square) in 45 oxide glasses and dense films.", "g_per_cm3": 10.0}, "thermal_conductivity": {"method": "Calculated by the harmonic theory of Allen and Feldman, in r²SCAN+rVV10 without spin, by our plane-wave PAW DFT code. That relaxed the cell's atoms again at its volume, to 0.003 eV/Å, and found its force constants by perturbation theory, at 500 eV and Γ. They were interpolated to 4×4×4 wavevectors, with the long-ranged forces of the Born charges. A mode's diffusivity sums its couplings to the others by the heat flux, and we gave that sum's delta function a Gaussian's standard deviation of 1.2 meV, which is four spacings of the lower half of the modes. The modes have Bose–Einstein statistics, and the structure is frozen at every temperature. Anharmonicity, the long free paths of sound waves, any electrons' heat and a film's interfaces are left out.", "known_error": "It usually reads low, and it failed its check on films. For about 55 bulk oxide glasses at room temperature, it gave a median 0.8 of the measured value, and 0.65 to 1.1 for eight in ten. About a quarter of those were measured as diffusivities, which we multiplied by our own heat capacities. For 19 oxide and nitride films the median was 0.8 too, but that range was 0.5 to 1.6, and it predicted the changes between one laboratory's films no better than assuming none. In–Zn and In–Ga–Zn oxides read 0.45 to 0.75, and no oxide of Hf or Zr could be checked. Other temperatures are nearly unchecked, and the cold values can be much lower still, as Si₃N₄'s was at 100 K.", "at_300_k_w_per_m_k": 0.837, "along_x_y_and_z_at_300_k_w_per_m_k": [0.826, 0.82, 0.864], "by_temperature_w_per_m_k": {"100 K": 0.418, "150 K": 0.566, "200 K": 0.684, "250 K": 0.772, "300 K": 0.837, "400 K": 0.918, "500 K": 0.963, "600 K": 0.991}}, "dielectric_response": {"method": "Perturbation theory in r²SCAN+rVV10 by our DFT code, on a shifted 2×2×2 mesh, with the ions' part from the harmonic modes at Γ. One soft mode can dominate that part in a cell.", "known_error": "These weren't themselves checked against measurements. In 356 oxide cells both constants were a median 2% above those of a method in VASP, whose static constant erred by about 25% against measured oxides. That one was 1.6 to 1.8 times too high for five of nine films with much La or Zr, and only 0.4 to 0.6 of the four highest measured constants, those of Nb₂O₅, SrTa₂O₆, LaLuO₃ and a bismuth borate.", "electronic_dielectric_constant": 5.36, "static_dielectric_constant": 20.4, "mean_born_charges_e": {"Hf": 4.83, "N": -3.17, "O": -2.62}}, "notes_on_the_results": {"remarks": ["1 of the 6 melts showed Bragg peaks at first, and ended amorphous only when cooled again, faster."]}, "run_times": ["r²SCAN+rVV10 relaxation, perturbation theory with a field and Allen–Feldman sums in our DFT code (101 atoms): 1,008 s on 16 vCPUs (AMD EPYC)."]}